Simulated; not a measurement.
{"step": "Si2Cl6* → 2 SiCl3*", "covered_by": "CH2CHCH2*, 2 in the cell, or 1.9 a nm²", "face": "δ-Ni₂Si(100)", "about": "Part of a network of reactions for the thermal atomic layer deposition of Ni2Si on itself. The slab was cut from the crystal at rev-vdW-DF2's lattice (a = 5.016, b = 3.715, c = 7.040 Å), and is 6.9 Å thick, with its lowest 44% of atoms held and Ni outermost. In rev-vdW-DF2 it had the lowest surface energy, by only 1 to 3%, of 57 endings of 9 low-index faces that aren't polar, each in its smallest cell, at chemical potentials midway between those of the film's equilibria with its two neighbouring solids. In rev-vdW-DF2's tests of this slab with Cl, CO and an adatom, a finer k-mesh than the energies' moved an energy of adsorption by up to 0.007 eV (0.5%), a wider cell (where the site was the same) by 0.009 eV (0.7%), and more held layers by 0.07 eV (5.0%), where the percentages are of those energies' mean size. The film is taken to be this form of the crystal, though it may grow in another, or be amorphous.", "method": "Plane-wave PAW DFT in our DFT code. rev-vdW-DF2 made the structures and vibrations, from starts that learned potentials proposed, and r²SCAN+rVV10, optB88-vdW and RPBE are single points on those structures. optB88-vdW is close kin to rev-vdW-DF2, so their agreement shows little. RPBE has no dispersion, so it binds large fragments too weakly, to the slab and to each other. A star marks what is adsorbed. Energies are electronic, with no zero-point energy unless they say so. PET-MAD ran with D3 dispersion. The slab is Ni48Si24, with its lowest 32 atoms held, in a cell of 1.05 nm² by 25 Å, with a dipole correction. Its k-mesh is 2×2 shifted for structures and 3×3 for energies, which are extrapolated from a Gaussian smearing of 0.2 eV. Each energy had a search for lower electronic states. rev-vdW-DF2's also tested for a magnet, and the other methods have spin only where it found one. In a bond or a structure the slab's atoms are marked (s) and the layer's (l), and z is from the slab's highest atom under the layer alone. Atoms count as bonded within 1.22 times the sum of their covalent radii plus 0.1 Å, and hollows of different stacking aren't told apart. Wavenumbers are with the slab held still, so by the reduced mass the stretch of a bond to one of its atoms is too low, by up to about half where that atom is much the lighter. The layer is held still too, so the stretch of a heavy atom's bond to one of its light atoms can be several times too low. The layer's copies are spectators, and whatever the equation names is added to them. Every structure has that same count, which stay whole on the slab but are arranged anew, and its energy is taken against the layer alone, as its own search arranged it, which needn't be the lowest way. What is added can squeeze the spectators into the rest of a small cell, which can cost more than on a wide face at this coverage. Only a metal atom that is added, bare or in a complex, may bond to spectators, and not if one of its ligands is their like. Any other bond to one counts as another species, and so as another step. Whether such a layer would form, or last at a process's temperature, isn't tested here. Each reactant and product is at its lowest found, in a cell of its own with the whole layer. But Si2Cl6* was sought by landing the free molecule, so a lower form may lie behind a barrier. A path may pass through such a form, and the values still count from the given one.", "the_layer_alone_in_rev-vdW-DF2": {"copies_by_their_bonds": {"C to 1 Ni (×3)": 2}}, "search": "The learned potential PET-MAD began 18 scans and 40 guesses with the bonds half made, tried tops in 96 further arrangements of the spectators, and refined the lowest. DFT tried 2 of its lowest paths, and a lower one may exist. Moves between sites, of the spectators too, are taken to be faster than the step.", "known_errors": ["Against 15 barriers of small molecules on Ru, Rh, Ir and NiAl, derived from measurements (three are those of functionals that match molecular beams, one of them RPBE), the mean absolute error was 0.41 eV (46% of the mean size) in rev-vdW-DF2, 0.50 (55%) in r²SCAN+rVV10, 0.35 (39%) in optB88-vdW and 0.16 (18%) in RPBE. On average rev-vdW-DF2 put the 7 from the gas 0.56 eV (77%) too low, the 5 splittings on the surface 0.29 eV (31%) too low and the 3 recombinations 0.28 eV (22%) too high. In rev-vdW-DF2, 29 differences between them of over 0.2 eV (0.87 on average) were 58% off, and 86% had the right sign. So rev-vdW-DF2 missed our pass mark (0.2 eV and 25%, with differences under 50% off and 85% right in sign). RPBE met it. Trends between faces are barely tested. No measured case had a halogen, a precursor or a large ligand, or was on Mo or a silicide.", "That check is of clean faces. Among spectators only two values were checked, water's binding among O on Ru and CO's barrier to burning among O on Rh (with 0.44 of a layer, against the measured 0.5), and the mean absolute error was 0.18 eV (20% of the mean size) in rev-vdW-DF2, 0.33 (37%) in r²SCAN+rVV10, 0.18 (21%) in optB88-vdW and 0.27 (30%) in RPBE. These are too few for a pass.", "A lower arrangement may exist. A fragment that is no step's reactant has seldom had such a start.", "Of 161 random states and tops on covered faces, a search twice as long from another seed found one lower by over 0.1 eV for 29 (18%), by 1.12 eV at most, and only a higher one for 25. It found one for 1 of the 2 that had none.", "In 14 random cases with no spin in the narrower cells, VASP's r²SCAN+rVV10 gave the saddles' heights over their two ends within 0.008 eV of this program's on average (1.0% of their mean size), and 0.04 eV at worst."], "outcome": "The top is a saddle that was converged on DFT's forces, with a negative curvature along its mode. DFT relaxations from its two sides gave the structures before and after it. Those could stop at 0.05 eV/Å, so either may be a shelf and no true minimum. The Si–Si distance is already 3.00 Å in the minimum before this saddle, which is past what counts as a bond. DFT also followed that first stretch, and its top lies 0.02 eV lower in rev-vdW-DF2.", "top_above_the_reactants_eV": {"covered": {"rev-vdW-DF2": 1.59, "r²SCAN+rVV10": 2.22, "optB88-vdW": 1.4, "RPBE": 2.0, "range": "0.82 eV, 45% of their mean size (0.82 eV without RPBE)"}}, "top_above_the_free_molecule_eV": {"covered": {"rev-vdW-DF2": 0.56, "r²SCAN+rVV10": 1.0, "optB88-vdW": 0.23, "RPBE": 2.85, "range": "2.62 eV, 226% of their mean size (0.77 eV without RPBE)", "signs": "agree"}}, "rates": {"about": "By transition-state theory, at kT/h over the highest in free energy of the top and the two sides, with no tunnelling, diffusion or count of equivalent paths. Where two fragments meet, a constant is per site, and is to be multiplied by both coverages. The adsorbate's atoms vibrate harmonically on a rigid slab, with imaginary modes and those under 50 cm⁻¹ raised to that, which understates the entropy of what is loosely bound. They leave out the layer's own vibrations and the entropy of its arrangements. The products apart have no energy here, so no rise to them is counted.", "°C": [200, 300, 400], "forward": {"rev-vdW-DF2_zero_point_change_to_the_top_eV": -0.08, "rev-vdW-DF2_prefactor_over_the_top_at_300_°C_per_s": "2.5e+13", "log10_rate_constant_per_s": {"rev-vdW-DF2": [-2.7, 0.2, 2.2], "r²SCAN+rVV10": [-9.5, -5.4, -2.5], "optB88-vdW": [-0.8, 1.8, 3.6], "RPBE": [-7.1, -3.4, -0.8], "range": [8.7, 7.2, 6.1], "range_without_RPBE": [8.7, 7.2, 6.1]}}, "from_the_gas": {"about": "Of an ideal gas that is trapped at every collision, and then either leaves or takes this step, on 15 sites a nm². It assumes a free way to where the path begins, which may be a ready hole in the layer, so the real chance may be orders of magnitude lower.", "collisions_per_site_and_s_at_10_Pa": [4900.0, 4500.0, 4100.0], "log10_chance_per_collision_if_the_way_in_is_free": {"rev-vdW-DF2": [-10.2, -9.0, -8.1], "r²SCAN+rVV10": [-14.9, -12.9, -11.4], "optB88-vdW": [-6.7, -6.1, -5.7], "RPBE": [-34.6, -29.2, -25.3], "range": [27.9, 23.1, 19.6], "range_without_RPBE": [8.2, 6.8, 5.7]}}}, "in_rev-vdW-DF2": {"apart": {"Si2Cl6*": "Cl to 1 Ni (×2)"}, "along_the_path": {"before": {"eV_against_the_top_on_the_structures_mesh": -0.06, "parting_Si2–Si5_Å": 3.0, "bonded": "Cl to 1 Ni (×4)"}, "top": {"eV_against_the_top_on_the_structures_mesh": 0.0, "parting_Si2–Si5_Å": 3.46, "bonded": "Cl to 1 Ni (×4)"}, "after": {"eV_against_the_top_on_the_structures_mesh": -0.03, "parting_Si2–Si5_Å": 3.76, "bonded": "Cl to 1 Ni (×4)"}}, "at_the_top": {"bonds_to_the_slab_Å": {"Cl1–Ni(s)": [2.25], "Cl3–Ni(s)": [2.33], "Cl6–Ni(s)": [2.23], "Cl8–Ni(s)": [2.3]}, "own_bonds_Å": {"Cl1–Si2": 2.31, "Si2–Cl3": 2.31, "Si2–Cl4": 2.15, "Si5–Cl6": 2.32, "Si5–Cl7": 2.12, "Si5–Cl8": 2.33}, "bader_charge_e": -1.14, "bader_charges_e": {"Cl1": -0.63, "Si2": 1.4, "Cl3": -0.63, "Cl4": -0.72, "Si5": 1.39, "Cl6": -0.61, "Cl7": -0.72, "Cl8": -0.61}, "work_function_eV": {"the_layer_alone": 4.36, "with_it": 5.53}, "wavenumbers_cm-1": "24i 38 48 50 58 61 67 71 94 109 116 131 170 176 191 207 210 233 275 278 296 306 415 456", "to_the_nearest_spectators_Å": ["Cl1–H(l) 2.50", "Cl3–H(l) 2.61"]}}, "notes": ["The clean face's top is no saddle.", "The two faces' tops are bound in unlike ways, so their difference includes a change of path.", "In RPBE the reactant lies above the free molecule at this structure, so barriers and rates from that state mean little there."], "run_times": ["a search for a fragment's layers with the learned potential PET-MAD (152 atoms): 7,235 s on 16 vCPUs (AMD EPYC).", "anneals by molecular dynamics, and relaxations with a learned potential, and not DFT (88 atoms): 114 s on one shared H100.", "relaxations with a learned potential, and not DFT (88 atoms): 1 s on one shared H100.", "rev-vdW-DF2 relaxation of a slab in our DFT code, 5 runs (88 atoms): 122 to 249 s each on 16 vCPUs (AMD EPYC, Intel Xeon).", "rev-vdW-DF2 single point on a slab in our DFT code, with a search for lower electronic states, 3 runs (88 to 96 atoms): 39 to 364 s each on 16 vCPUs (AMD EPYC, Intel Xeon).", "a search for a fragment's poses with the learned potential PET-MAD (80 atoms): 563 s on 16 vCPUs (AMD EPYC).", "a search for a step's saddles with the learned potential PET-MAD, 2 runs (80 to 96 atoms): 3,562 to 3,646 s each on 16 vCPUs (AMD EPYC).", "a search for a fragment's poses among spectators with the learned potential PET-MAD (96 atoms): 724 s on 16 vCPUs (Intel Xeon).", "rev-vdW-DF2 search for a saddle and its ends in our DFT code, with the learned potential PET-MAD choosing the steps, 2 runs (96 atoms): 371 to 1,497 s each on 16 vCPUs (AMD EPYC, Intel Xeon).", "r²SCAN+rVV10 single point on a slab in our DFT code, with a search for lower electronic states, 2 runs (88 to 96 atoms): 178 to 185 s each on 16 vCPUs (AMD EPYC).", "optB88-vdW single point on a slab in our DFT code, with a search for lower electronic states, 2 runs (88 to 96 atoms): 48 to 73 s each on 16 vCPUs (AMD EPYC, Intel Xeon).", "RPBE single point on a slab in our DFT code, with a search for lower electronic states, 2 runs (88 to 96 atoms): 54 to 58 s each on 16 vCPUs (AMD EPYC, Intel Xeon).", "rev-vdW-DF2 force constants of an adsorbate by finite differences in our DFT code, 2 runs (96 atoms): 303 to 333 s each on 16 vCPUs (AMD EPYC)."]}